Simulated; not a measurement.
{"formula": "KAgPu2Cl8", "space_group": "P2/m", "property": "refractive index and optical absorption", "method": {"name": "r²SCAN+rVV10 by independent particles, moved to HSE06's gap, without excitons, local fields, phonons or spin–orbit coupling", "program": "dft", "known_error": "We have no test on magnets, and in our tests on 54 other crystals with direct gaps over 1.2 eV, it missed the refractive index measured below the gap by 3% on average."}, "notes": ["Spin–orbit coupling, which is left out, splits a partly filled f shell, and may change the gap and this spectrum markedly.", "The onsets share the error of HSE06's gap. We have no test on such magnets, and in our tests on four magnetic dioxides of actinides HSE06 missed the measured gap by 0.3 eV on average.", "Coordinates of k are in the reciprocal axes of the conventional cell.", "The remaining notes are on the crystal's structure and ground state.", "A partly filled 5f shell has several states in r²SCAN, and a calculation can end in one that is up to 0.1 eV per atom above the lowest, with another gap and another ranking of the magnetic orders.", "r²SCAN puts the filled 5f levels of plutonium too high and the empty ones too low, so the real gap may be much wider than r²SCAN's, as it was by 1.5 to 2 eV in our tests of three dioxides.", "With spin–orbit coupling a gap in r²SCAN+rVV10 is usually too narrow, so it needn't be nearer the real one than the gap without.", "r²SCAN+rVV10 can choose the wrong magnetic order, or give one to a crystal that really has none."], "caution": "Some of these results are doubtful; see the notes after them.", "values": {"refractive_index_at_long_wavelengths": 1.73, "electronic_permittivity": 2.99, "refractive_index_at_589_nm": 1.75, "refractive_index_at_589_nm_by_polarisation": {"at 40° from a": 1.7, "along b": 1.77, "at 43° from c": 1.8}, "birefringence_at_long_wavelengths": 0.091, "birefringence_at_589_nm": 0.101, "abbe_number": 40, "onset_of_direct_absorption_at_1_per_μm_eV": 3.88, "onset_above_band_gap_eV": 0.41, "onset_of_direct_absorption_at_10_per_μm_eV": 4.64, "direct_absorption_at_589_nm_per_μm": 0, "efficiency_of_an_ideal_solar_cell_0.5_μm_thick_by_direct_absorption_percent": 0.3}, "structure": {"cell": {"a": 6.44, "b": 8.572, "c": 6.398, "beta": 93.37}, "sites": [["K", "1a", 0, 0, 0], ["Ag", "1b", 0, 0.5, 0], ["Pu", "2l", 0.5, 0.2569, 0.5], ["Cl", "2m", 0.2723, 0, 0.6232], ["Cl", "2n", 0.2663, 0.5, 0.6434], ["Cl", "4o", 0.2567, 0.2748, 0.1495]], "relaxed_in": "r²SCAN+rVV10", "starting_structure": "a calculated one from the Alexandria database"}, "ground_state": {"method": "r²SCAN+rVV10", "program": "dft", "energy_above_hull_meV_per_atom": 88, "magnetic_order": "antiferromagnetic"}, "notes_on_the_results": {"notes": ["Every transition is moved up by 2.39 eV, which makes the least direct gap 3.49 eV, as in HSE06. That is also its band gap, to within 0.02 eV.", "The transition across r²SCAN+rVV10's least direct gap, at the zone-boundary point k = (0.5, 0, 0), is forbidden or nearly so: its Kane energy 2|p|²/m is under 0.01 eV. No transition at that point up to 3.0 eV higher has a mean Kane energy of 1 eV.", "Direct absorption that is under 1 per μm, but can still matter in a thick piece, begins at the least direct gap of 3.49 eV.", "Some polarisation reaches 1 per μm at 3.70 eV, and each has done so by 4.94 eV. But they don't all reach it at once until 5.19 eV.", "Up to 10 eV, the mean ε₂, smoothed by 0.1 eV, has peaks of 0.44 at 4.7 eV, 2.4 at 6.5 eV and 3.4 at 9.0 eV.", "The shift exceeds the gap that it corrects, so the strength of the absorption near the edge is uncertain. Where that absorption is strong, the index is uncertain too, even at long wavelengths. In a magnet one shift for all transitions is crude, and those within an ion's own shell, which colour many such crystals, are missing. With Pu, spin–orbit coupling could lower the edge by anything from almost nothing to about 1.2 eV, and no value from this spectrum is corrected for that. If p, d or f levels of Pu form a band edge, spin–orbit coupling mixes them, which can brighten a weak or forbidden transition, though not one that parity forbids, and can shrink the spread between polarisations. r²SCAN+rVV10 misplaces the f levels of Pu, so the transitions from or to them are unreliable.", "The remaining notes are on the crystal's structure and ground state.", "The ground state's moments on plutonium are the spins alone, without the orbital moments that spin–orbit coupling brings. The real moments on plutonium, and their order, may be quite different, or they may vanish."]}, "run_times": {"this_property": ["HSE06 single point with band energies, 2 runs (12 atoms, 24 k-points, bands at 4 k-points, spin-polarised): 7.2 to 8.1 min each on 16 vCPUs (Intel Xeon).", "PBEsol+U single point, 2 runs (12 atoms, 8 k-points, spin-polarised): 14 to 25 s each on 4 vCPUs (Intel Xeon).", "PBEsol+U search for the lowest filling of the orbitals (12 atoms, 8 k-points, spin-polarised, light settings): 54 s on 4 vCPUs (Intel Xeon).", "r²SCAN+rVV10 single point with independent-particle optics, 2 runs (12 atoms, 108 k-points, spin-polarised): 3.8 min (1 k-point for the optics, 44 empty bands) and 13 min (87 empty bands, k·p interpolation between the k-points) on 16 vCPUs (Intel Xeon).", "Together these used 8.7 vCPU-hours."]}}